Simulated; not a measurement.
{"title": "GeH₄(g) → GeH₃* + H*, at the two atoms of one dimer (bare Ge and bare Sn) on otherwise H-covered Ge(001)-2×1", "sort": "dissociative adsorption", "process": "epitaxy on Ge from the vapour, or its doping, pretreatment or contamination", "equation": "GeH₄(g) → GeH₃* + H*", "surface": "H-covered Ge(001)-2×1: rows of dimers, eight to a cell. Each dangling bond bears H, except at the reacting site. The site is the two atoms of one dimer (Ge and Sn), which are bare. What it costs to uncover a site isn't counted. In the equation, * marks a group on the surface.", "molecules": ["germane"], "series": [{"series": "dissociative adsorption, as the site's atoms change (reaction: GeH₄(g) → GeH₃* + H*; crystal: Ge; face: (001)-2×1; cover of the other sites: H; site: the two atoms of one dimer)", "what_changes": "the site's atoms", "here": "at the two atoms of one dimer (bare Ge and bare Sn)"}, {"series": "dissociative adsorption, as the reaction changes (crystal: Ge; face: (001)-2×1; cover of the other sites: H; at the two atoms of one dimer (bare Ge and bare Sn))", "what_changes": "the reaction", "here": "GeH₄(g) → GeH₃* + H*"}, {"series": "dissociative adsorption, as the cover of the other sites changes (reaction: GeH₄(g) → GeH₃* + H*; crystal: Ge; face: (001)-2×1; at the two atoms of one dimer (bare Ge and bare Sn))", "what_changes": "the cover of the other sites", "here": "H"}], "method": {"slab": "The slab has 7 atomic layers, and was built at the bulk's r²SCAN+rVV10 lattice constants. Its lowest two layers are held, as is the underside's ending of H. The top's reconstruction and cover were chosen, and weren't tested against others. For this record DFT relaxed all but the 64 held atoms of the slab's 158 (SnGe₁₁₁H₄₆), in a periodic cell of 16.00 by 16.00 Å at 90° (2.56 nm²) that is 25 Å high.", "dft": "Plane-wave PAW DFT in our DFT code, with a cutoff of 510 eV (around which the plane waves fade out), the single k-point (0.25, 0.25), Gaussian smearing of 0.02 eV and a dipole correction. Each gas is one molecule in a box, at the same cutoff. Structures were converged on r²SCAN+rVV10's own forces, to 0.03 eV/Å unless a doubt says otherwise, by our optimiser, in which a learned potential only chooses the next point. Each energy is then a single point with a search for lower electronic states, magnetic ones included. The values in HSE06-D3(BJ), rev-vdW-DF2 and RPBE are such single points on r²SCAN+rVV10's structures, and not those methods' own minima or saddles. RPBE has no dispersion term, so can put a state that dispersion binds, as it does a large adsorbed molecule, far too high.", "search": "Paths were searched with the potential PET-MAD (PET-MAD-S 1.6, learned from r²SCAN without spin), with D3(BJ) added. From 2 choices of reacting atoms it relaxed 106 poses with the bonds half made, tried to climb from 16 of them to saddles, and drove the bonds from 10 other starts, and found 8 paths, repeats included. The choices were of these sorts: GeH₃ goes to the Ge atom and H to the Sn atom; GeH₃ goes to the Sn atom and H to the Ge atom. One of the lowest paths was then tried in DFT. Each saddle has a negative curvature in DFT, and was followed down on both sides. A lower path, or another reaction altogether, may exist. Any barrier between the gas and the path's start wasn't searched for in DFT.", "clusters": "A value “on a cluster” is the slab's in HSE06-D3(BJ), plus the named method's less HSE06-D3(BJ)'s on H16Ge9Sn, which is cut from each structure around the reacting atoms, with H on its 12 cut bonds. A gas is its own cluster. Those runs are our DFT code's, all-electron and scalar-relativistic, with the functionals in x2c-TZVPPall with added diffuse functions, and with no counterpoise correction. Whatever the cluster leaves out, such as most of a molecule's binding by dispersion, stays the hybrid's. As a test of the cut, the change from r²SCAN+rVV10 to HSE06-D3(BJ) in the barrier differs by 0.06 eV between cluster and slab, or 6% of that value.", "zero_point_terms": "They are harmonic, from the vibrations of 11 atoms at and around the reacting bonds, with all the others held. Each is for r²SCAN+rVV10's own states, and needn't suit a method whose value is between others.", "warnings": "The optimiser's points go through the program's interface for dynamics, which can warn of a trajectory's energy whenever the search jumps to an unrelated structure. A real change of electronic state at a given structure shows against its single point, and is then listed as a doubt."}, "known_errors": ["This sort of step missed our check against measurements. Against 3 measured activation energies of hydrides' and HCl's sticking on Si(001) and Ge(001), with zero-point terms added and the lowest of our mechanisms for each, r²SCAN+rVV10 was off by 0.33 eV on average (98% of their mean size), and too low in each. On the same structures the error was 0.26 eV (77%) in HSE06-D3(BJ), 0.21 eV (62%) in rev-vdW-DF2, 0.19 eV (57%) in RPBE. An apparent activation energy of sticking is only a rough measure of the saddle's energy from the gas.", "In 94 random steps of this kind, a second search with two to four times the tries found a path more than 0.1 eV lower, or one with no barrier, in 6, where barriers averaged 1.0 eV. Six slower ones hadn't ended, and neither search can find a mechanism that wasn't among its routes.", "On our structures, mostly of non-metals, VASP's single points repeated 133 of r²SCAN+rVV10's barriers to 0.008 eV on average (1% of their mean size), and 159 reaction energies to 0.012 eV (1%). A finer k-mesh moved such values by under 0.01 eV on average (under 1%), and by 0.17 eV at most.", "Energies are electronic ones, extrapolated to no smearing, with no zero-point, thermal or entropy terms and no spin–orbit coupling. They hold for this slab and coverage, and the slab's size wasn't varied for this case."], "doubts": ["Some of these results are doubtful; see the notes after them."], "reacting_bonds": {"site_and_mechanism": "GeH₃ goes to the Ge atom and H to the Sn atom", "bonds_to_form": ["Ge159–Ge11", "H160–Sn12"], "bonds_to_break": ["Ge159–H160"]}, "outcome": "One saddle was found on the path.", "values": [{"quantity": "barrier"}, {"quantity": "saddle's energy from the gas"}, {"quantity": "reverse barrier, with further reactions"}, {"quantity": "largest rise"}, {"quantity": "adsorption energy", "definition": "The energy of the adsorbed complex less that of the reactants apart. It's negative where the gas binds, before it reacts. Only places near the reacting sites were searched.", "eV": {"r²SCAN+rVV10": -0.39, "HSE06-D3(BJ)": -0.49, "rev-vdW-DF2": -0.31, "RPBE": 0.21, "ωB97M-V on a cluster": -0.45}, "agreement": "The slab's 3 methods with dispersion agree on the sign, and span 0.18 eV, or 46% of r²SCAN+rVV10's value. RPBE, without dispersion, has the opposite sign to r²SCAN+rVV10.", "zero_point_term_to_add_eV": {"r²SCAN+rVV10": 0.03}}, {"quantity": "reaction energy, with further reactions", "definition": "The energy of the path's end less that of the reactants apart. It's negative where the step releases energy. The product is the minimum in which this path ends, and may not be the lowest. It isn't that of the equation as written, since other bonds have changed too (in the path's end, Ge11–H161 formed).", "eV": {"r²SCAN+rVV10": -0.07, "HSE06-D3(BJ)": -0.14, "rev-vdW-DF2": 0.13, "RPBE": 0.58, "ωB97M-V on a cluster": -0.13}, "agreement": "The slab's 3 methods with dispersion disagree on the sign, and span 0.27 eV. RPBE, without dispersion, has the opposite sign to r²SCAN+rVV10.", "zero_point_term_to_add_eV": {"r²SCAN+rVV10": -0.05}}, {"quantity": "reaction energy to the lowest product found", "definition": "The same equation's energy, to the lowest product of a separate search over sites and conformers, which a learned potential proposed and DFT relaxed. No path to that product was calculated. This case's series take this value. Its route or site, before it relaxed: GeH₃ goes to the Sn atom and H to the Ge atom. In it Ge11 is bonded to H160, Ge27, Ge23 and Sn12; Sn12 is bonded to Ge159, Ge24, Ge28 and Ge11; Ge159 is bonded to H161, H163, H162 and Sn12; H160 is bonded to Ge11.", "eV": {"r²SCAN+rVV10": -1.56, "HSE06-D3(BJ)": -1.66, "rev-vdW-DF2": -1.18, "RPBE": -0.89}, "agreement": "The slab's 3 methods with dispersion agree on the sign, and span 0.48 eV, or 31% of r²SCAN+rVV10's value. RPBE, without dispersion, has the same sign as r²SCAN+rVV10."}], "states": {"about": "All of these are r²SCAN+rVV10's, unless a key names another method. An atom's number is its place in the cell, and a bonded neighbour is any atom within about 1.3 times the sum of the covalent radii, which at a saddle can be a mere contact. Energies count from the surface before the step, with any arriving gas far away. An imaginary wavenumber is from DFT's curvature along a direction that the optimiser's model gave, so its size is a lower limit. Stiff vibrations are the harmonic ones above 1300 cm⁻¹, of the atoms around the reacting bonds alone. Bader's charges are left out where their basins were doubtful, and on a slab with covalent bonds between like atoms, where their signs can mislead. Löwdin's are on another scale, and are too positive by the electrons that their orbitals miss, as their mean shows. A slab's gap and edges are those of the whole thin slab at its k-points, surface states and underside included, so they aren't the material's own. Those points omit Γ, so they can overstate even the slab's gap, and serve only to compare states. Where a molecule has no bound empty level, its LUMO is a state of its box. The dipole is the whole cell's, and is positive where its positive end is on top.", "in_order": [{"state": "the surface before the step", "is": "a minimum", "bonded_neighbours_Å": {"Ge11": "Ge23 2.43, Ge27 2.43, Sn12 2.73", "Sn12": "Ge28 2.71, Ge24 2.71, Ge11 2.73"}, "loewdin_charges_e": {"Ge11": 0.16, "Sn12": 0.08, "mean of all atoms": 0.03}, "gap_eV": {"r²SCAN+rVV10": 1.06, "HSE06-D3(BJ)": 1.44}, "band_edges_from_the_vacuum_eV": {"r²SCAN+rVV10": {"highest_filled": -5.06, "lowest_empty": -4.01}, "HSE06-D3(BJ)": {"highest_filled": -5.22, "lowest_empty": -3.78}}, "dipole_e_Å": 0.17}, {"state": "the arriving gas", "is": "a molecule of GeH₄", "lengths_Å": {"Ge159–H160": 1.52}, "stiff_vibrations_per_cm": [2165, 2175, 2176, 2176], "bonded_neighbours_Å": {"Ge159": "H160 1.52, H163 1.52, H162 1.52, H161 1.52", "H160": "Ge159 1.52"}, "loewdin_charges_e": {"Ge159": 0.39, "H160": -0.04, "mean of all atoms": 0.04}, "homo_lumo_gap_eV": {"r²SCAN+rVV10": 8.5, "HSE06-D3(BJ)": 8.66}}, {"state": "the adsorbed complex", "is": "a minimum off the path, the lowest that was found with the gas whole, which may lie at another site", "energy_eV": -0.39, "lengths_Å": {"Ge159–H160": 1.59, "H160–Ge11": 1.94, "Ge159–Ge11": 3.19}, "stiff_vibrations_per_cm": [1757, 2154, 2186, 2198], "bonded_neighbours_Å": {"Ge11": "H160 1.94, Ge23 2.45, Ge27 2.45, Sn12 2.76", "Ge159": "H163 1.52, H162 1.52, H161 1.52, H160 1.59", "H160": "Ge159 1.59, Ge11 1.94"}, "loewdin_charges_e": {"Ge11": 0.13, "Ge159": 0.47, "H160": -0.05, "mean of all atoms": 0.03}, "gap_eV": {"r²SCAN+rVV10": 1.44, "HSE06-D3(BJ)": 1.85}, "dipole_e_Å": 0.41, "other_bonds_since_the_reactants": "Ge11–H160 formed"}, {"state": "the path's start", "is": "a minimum", "energy_eV": -0.33, "lengths_Å": {"Ge159–Ge11": 3.25, "H160–Sn12": 4.01, "Ge159–H160": 1.51}, "other_bonds_since_the_reactants": "Ge11–H161 formed"}, {"state": "the saddle", "is": "a saddle", "energy_eV": 0.64, "lengths_Å": {"Ge159–Ge11": 3.07, "H160–Sn12": 1.91, "Ge159–H160": 1.94}, "angles_deg": {"H160–Ge159–Ge11": 70, "Ge159–H160–Sn12": 132}, "imaginary_wavenumber_per_cm": 481, "stiff_vibrations_per_cm": [1533, 1866, 1979], "bonded_neighbours_Å": {"Ge11": "H161 1.69, Ge23 2.44, Ge27 2.44, Sn12 2.69", "Sn12": "H160 1.91, Ge28 2.64, Ge24 2.64, Ge11 2.69", "Ge159": "H162 1.56, H163 1.58, H161 1.75, H160 1.94", "H160": "Sn12 1.91, Ge159 1.94"}, "loewdin_charges_e": {"Ge11": 0.11, "Sn12": 0.19, "Ge159": 0.17, "H160": -0.01, "mean of all atoms": 0.03}, "gap_eV": {"r²SCAN+rVV10": 1.66, "HSE06-D3(BJ)": 2.04}, "dipole_e_Å": 0.15, "other_bonds_since_the_reactants": "Ge11–H161 formed"}, {"state": "the path's end", "is": "a minimum", "energy_eV": -0.07, "lengths_Å": {"Ge159–Ge11": 2.89, "H160–Sn12": 1.72, "Ge159–H160": 4.6}, "stiff_vibrations_per_cm": [1508, 1857, 1892, 1912], "bonded_neighbours_Å": {"Ge11": "H161 1.75, Ge23 2.45, Ge27 2.46, Ge159 2.89, Sn12 2.67", "Sn12": "H160 1.72, Ge28 2.61, Ge24 2.61, Ge11 2.67", "Ge159": "H162 1.58, H163 1.58, H161 1.68, Ge11 2.89", "H160": "Sn12 1.72"}, "loewdin_charges_e": {"Ge11": 0.13, "Sn12": 0.34, "Ge159": 0.06, "H160": -0.07, "mean of all atoms": 0.03}, "gap_eV": {"r²SCAN+rVV10": 1.77, "HSE06-D3(BJ)": 2.16}, "dipole_e_Å": 0.03, "other_bonds_since_the_reactants": "Ge11–H161 formed"}]}, "structures": {"about": "Positions in Å of the reacting groups and the atoms that hold them, with the vacuum along +z. The slab is periodic in its plane, so two bonded atoms may be printed a cell apart. The minima and saddles are r²SCAN+rVV10's.", "the path's start": "Ge11 8.94 8.00 15.11; Sn12 11.55 8.00 16.00; Ge23 8.09 5.96 14.05; Ge24 11.90 6.07 14.14; Ge27 8.09 10.04 14.06; Ge28 11.91 9.94 14.14; Ge159 7.97 7.80 18.20; H160 8.75 9.00 18.69; H161 7.74 8.02 16.65; H162 8.73 6.50 18.35; H163 6.56 7.73 18.77", "the saddle": "Ge11 8.79 8.00 15.19; Sn12 11.43 8.01 15.70; Ge23 8.08 5.95 14.09; Ge24 11.92 5.96 14.11; Ge27 8.09 10.05 14.07; Ge28 11.92 10.05 14.09; Ge159 9.02 7.74 18.24; H160 10.74 8.17 17.47; H161 8.18 8.17 16.76; H162 9.12 6.23 17.85; H163 7.62 7.74 18.98", "the path's end": "Ge11 8.63 7.99 15.35; Sn12 11.30 8.01 15.55; Ge23 8.10 5.97 14.07; Ge24 11.91 5.93 14.08; Ge27 8.10 10.01 14.06; Ge28 11.92 10.07 14.08; Ge159 7.36 7.37 17.88; H160 11.86 8.01 17.17; H161 7.93 8.57 16.85; H162 8.61 6.45 17.62; H163 6.45 6.67 16.79"}, "notes_on_the_results": {"doubts": ["At the path's end one of a fragment's own H atoms bridges to its site. The equation's product has no such bridge, and the way on to it wasn't calculated.", "By the path's end, Ge11–H161 formed too. The equation doesn't show that, and the energies include it."]}, "run_times": ["relaxations with the learned potential PET-MAD and D3(BJ) (158 atoms): 48 s on 8 vCPUs (AMD EPYC).", "r²SCAN+rVV10 relaxation in our DFT code, with the learned potential PET-MAD choosing the steps, 7 runs (158 to 163 atoms): 89 to 652 s each on 16 vCPUs (AMD EPYC, Intel Xeon).", "r²SCAN+rVV10 single point in our DFT code, with a search for lower electronic states, 10 runs (158 to 163 atoms): 179 to 695 s each on 16 vCPUs (AMD EPYC, Intel Xeon).", "search for the step's paths with the learned potential PET-MAD and D3(BJ) (163 atoms): 3,331 s on 16 vCPUs (Intel Xeon).", "r²SCAN+rVV10 relaxation of a molecule in our DFT code, with the learned potential PET-MAD choosing the steps (5 atoms): 18 s on 8 vCPUs (AMD EPYC).", "r²SCAN+rVV10 single point of a molecule in our DFT code, with a search for lower electronic states (5 atoms): 19 s on 8 vCPUs (AMD EPYC).", "r²SCAN+rVV10 search for saddles and their ends in our DFT code, with the learned potential PET-MAD choosing the steps (163 atoms): 2,404 s on 16 vCPUs (Intel Xeon).", "rev-vdW-DF2 single point of a molecule in our DFT code, with a search for lower electronic states (5 atoms): 11 s on 8 vCPUs (AMD EPYC).", "RPBE single point of a molecule in our DFT code, with a search for lower electronic states (5 atoms): 6 s on 8 vCPUs (AMD EPYC).", "HSE06-D3(BJ) single point of a molecule in our DFT code, with a search for lower electronic states (5 atoms): 16 s on 8 vCPUs (AMD EPYC).", "rev-vdW-DF2 single point in our DFT code, with a search for lower electronic states, 2 runs (158 to 163 atoms): 245 to 492 s each on 16 vCPUs (AMD EPYC, Intel Xeon).", "RPBE single point in our DFT code, with a search for lower electronic states, 2 runs (158 to 163 atoms): 178 to 522 s each on 16 vCPUs (AMD EPYC, Intel Xeon).", "HSE06-D3(BJ) single point in our DFT code, with a search for lower electronic states, 2 runs (158 to 163 atoms): 38 to 45 s each on one H100.", "rev-vdW-DF2 single points on 3 structures in our DFT code, with a search for lower electronic states (163 atoms): 1,384 s on 16 vCPUs (Intel Xeon).", "RPBE single points on 3 structures in our DFT code, with a search for lower electronic states (163 atoms): 658 s on 16 vCPUs (AMD EPYC).", "HSE06-D3(BJ) single points on 3 structures in our DFT code, with a search for lower electronic states (163 atoms): 113 s on one H100.", "r²SCAN+rVV10 force constants by finite differences in our DFT code, 4 runs (158 to 163 atoms): 1,941 to 3,522 s each on 16 vCPUs (AMD EPYC, Intel Xeon).", "r²SCAN+rVV10 force constants by finite differences in our DFT code (5 atoms): 53 s on 8 vCPUs (AMD EPYC).", "search for the lowest product with the learned potential PET-MAD and D3(BJ) (163 atoms): 450 s on 16 vCPUs (Intel Xeon).", "ωB97M-V single point in our DFT code, with a search for lower electronic states (163 atoms): 108 s on one H100.", "single points of a molecule or a capped cluster in HSE06-D3(BJ), ωB97M-V, r²SCAN+rVV10, in a triple-zeta basis, in our DFT code, 2 runs (5 to 21 atoms): 4 to 40 s each on 8 vCPUs (AMD EPYC).", "single points of a molecule or a capped cluster in HSE06-D3(BJ), ωB97M-V, r²SCAN+rVV10, in a triple-zeta basis, in our DFT code, 3 runs (26 atoms): 40 to 71 s each on 16 vCPUs (AMD EPYC, Intel Xeon)."]}